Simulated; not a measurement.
{"formula": "LaHf2Zn9", "space_group": "R-3m", "property": "a calculation that gave no result", "of": {"calculation": "magnetocrystalline anisotropy", "settings": {"functional": "r2SCAN", "self-consistent": false}}, "method": {"name": "magnetocrystalline anisotropy, for the crystal as relaxed in r²SCAN", "program": "dft"}, "notes": ["The remaining notes are on the crystal's structure and ground state.", "r²SCAN can give a metal moments that are too large, or that the real one lacks, and can choose the wrong order."], "structure": {"cell": {"a": 5.265, "c": 25.238}, "sites": [["La", "3a", 0, 0, 0], ["Hf", "6c", 0, 0, 0.1455], ["Zn", "3b", 0, 0, 0.5], ["Zn", "6c", 0, 0, 0.3356], ["Zn", "18h", 0.1628, 0.8372, 0.2468]], "relaxed_in": "r²SCAN", "starting_structure": "a calculated one from the Alexandria database"}, "ground_state": {"method": "r²SCAN", "program": "dft", "energy_above_hull_meV_per_atom": 10, "magnetic_order": "ferromagnetic"}, "notes_on_the_results": {"notes": ["The anisotropy is not settled, since the spins' response to spin–orbit coupling could not be solved."]}, "run_times": {"this_calculation": ["r²SCAN single point with force-theorem magnetic anisotropy, stopped by an error (12 atoms, 196 k-points, spin-polarised): 34 s on 16 vCPUs (AMD EPYC)."]}}